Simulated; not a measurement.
{"formula": "KAg5S3", "space_group": "P-62c", "property": "point defect", "of": {"defect": "interstitial S"}, "method": {"name": "DD-RSH-CAM supercell at one k-point, with the atoms held where r²SCAN left them after a search in PBEsol, and corrected for its size", "program": "VASP 6.6.1, with our DFT code for the band gap and the permittivities, and pydefect 0.10.1 for the correction"}, "notes": ["Charges from 0 to −2 were calculated, in a supercell of 108 atoms whose images lie 13.4 Å apart. There, at one mean-value k-point, away from Γ, VASP relaxed ten defect structures with PBEsol, and then, with r²SCAN, the best at each charge that the defect held. A relaxation stops, often at its first step in the second functional, once it is predicted to gain under 4 meV more in the first or 8 meV in the second, and that gain is counted. One that runs out of steps may have up to 50 meV left. The size correction (after Kumagai and Oba) uses a static permittivity of 8.8 to 10.4 by axis.", "Only its likeliest places were calculated, so a lower one may have been missed. Only the nearest neighbours are listed, so longer bonds may be left out.", "The remaining notes are on the crystal's structure and ground state.", "r²SCAN puts Cu's and Ag's filled d levels too high, so such a compound's gap is typically 0.6 to 1.1 eV too narrow, and can close."], "values": {"host_band_gap_eV": 1.81, "stable_charges": [0], "further_charges_may_be_stable": true, "transition_levels": []}, "structure": {"cell": {"a": 13.358, "c": 7.929}, "sites": [["K", "2a", 0, 0, 0], ["K", "4f", "1/3", "2/3", 0.0006], ["Ag", "6g", 0.475, 0, 0], ["Ag", "6h", 0.3085, 0.0036, 0.25], ["Ag", "6h", 0.3574, 0.3579, 0.25], ["Ag", "12i", 0.1541, 0.8208, 0.0004], ["S", "6h", 0.0895, 0.8728, 0.25], ["S", "6h", 0.1167, 0.5397, 0.25], ["S", "6h", 0.449, 0.2239, 0.25]], "relaxed_in": "r²SCAN", "starting_structure": "a measured one from the Crystallography Open Database"}, "ground_state": {"method": "r²SCAN", "program": "our DFT code", "energy_above_hull_meV_per_atom": 0, "magnetic_order": "none"}, "notes_on_the_results": {"notes": ["VASP then ran DD-RSH-CAM on three of the defect's structures and on the perfect cell, with the atoms held. Those are the states that were stable in r²SCAN or might become so, and the hybrid hasn't tested any other charge. The valence-band top is the perfect cell's highest level, moved by r²SCAN's step from its k-point to the true top, and the gap of 1.8 eV is DD-RSH-CAM's by our DFT code. DD-RSH-CAM's share of exact exchange falls from 100% at short range to 15% at long range, which is the inverse of the crystal's electronic permittivity, and is half way between at 0.4 Å.", "The defect is neutral at every Fermi level, with no level found in the gap. No positive state was found to be stable in the gap. No negative state was found to be stable in the gap.", "Counting from the valence-band top, the study from r²SCAN's energies, in HSE06's gap of 1.2 eV, has no level in the gap.", "At a charge of 0, it has 1 S at 2.15 Å and 1 Ag at 2.36 Å, and one S atom has moved 0.7 Å away from it.", "No run was made at a positive charge, since the search stops where PBEsol shows no level of the defect's own for more holes, so such a state isn't ruled out."], "on_the_method": {"known_error": "This sort of defect wasn't checked systematically, but donors' levels deeper than 0.1 eV were 0.4 eV from measured ones on average, and anion vacancies' 0.2 eV."}}, "run_times": {"this_property": ["Our DFT code, r²SCAN DFPT permittivity and Born charges with their ground state (54 atoms, 36 k-points, 96-point k-mesh for the density and further k-points of its own for the field's response): 11 min on 16 vCPUs (Intel Xeon).", "Our DFT code, RPA@r²SCAN dielectric matrix at one q-point with its ground state (54 atoms, 1 k-point, 5,111 empty bands, 100 eV screening cutoff): 13 min on 16 vCPUs (Intel Xeon).", "Our DFT code, DD-RSH-CAM single point (54 atoms, 12 k-points): 19 min on 32 vCPUs (Intel Xeon).", "Our DFT code, r²SCAN single point (54 atoms, 12 k-points): 67 s on 4 vCPUs (Intel Xeon).", "Our DFT code, HSE06 single point, 2 runs (54 atoms, 12 k-points): 7.3 to 8.2 min each on 32 vCPUs (Intel Xeon).", "Our DFT code, r²SCAN single point with band energies (54 atoms, 36 k-points, bands at 4 k-points): 53 s on 16 vCPUs (Intel Xeon).", "Our DFT code, r²SCAN DFPT Γ-point phonons, permittivity and Born charges with their ground state (54 atoms, 36 k-points, 96-point k-mesh for the density and further k-points of its own for the field's response): 31 min on 16 vCPUs (Intel Xeon).", "pydefect, finite-size charge corrections, 9 runs: 2 to 7 s each on 4 vCPUs (AMD EPYC), summing to 30 s.", "Its runs, timed or not, include those on the perfect crystal, and the semilocal search for the defect's structures."]}}